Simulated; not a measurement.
{"formula": "SeO2", "space_group": "Pmc2_1", "property": "infrared spectrum", "method": {"name": "r²SCAN+rVV10, from the harmonic vibrations at Γ and the Born charges, with the response to a field in r²SCAN", "program": "dft", "known_error": "In our tests of r²SCAN on 200 measured infrared and Raman lines of 41 crystals, half of the frequencies were within 1.6% and nine in ten within 7%, soft ones worst, but no intensity was compared with a measurement."}, "notes": ["By symmetry, the optical modes are 14A2, seen in Raman spectra alone; and 21A1 + 13B1 + 21B2, seen in both Raman and infrared spectra.", "The lines are at their harmonic, transverse frequencies. Stability away from Γ wasn't calculated. Only some are described one by one, mostly the strongest. Intensities are areas, averaged over directions and for a mole of the formula as it's written. A relative one has the largest as 100, and is null where symmetry forbids the line. Brackets give the direction of the field that is absorbed. Only the main shares of the kinetic energy are given. A line with no motion named may still stretch bonds.", "The remaining notes are on the crystal's structure and ground state.", "The gap in r²SCAN+rVV10 is typically 20 to 30% too narrow, by our tests."], "caution": "The crystal's structure or ground state is in some doubt; see the notes after the results.", "structure": {"cell": {"a": 5.081, "b": 4.497, "c": 14.603}, "sites": [["Se", "2a", 0, 0.0251, 0], ["Se", "2a", 0, 0.4576, 0.2522], ["Se", "2b", 0.5, 0.1651, 0.6892], ["Se", "2b", 0.5, 0.4122, 0.9418], ["O", "2a", 0, 0.1024, 0.2322], ["O", "2a", 0, 0.3265, 0.474], ["O", "2b", 0.5, 0.0255, 0.5863], ["O", "2b", 0.5, 0.4429, 0.3397], ["O", "4c", 0.2489, 0.4408, 0.669], ["O", "4c", 0.2501, 0.1365, 0.9195]], "relaxed_in": "r²SCAN+rVV10", "starting_structure": "a calculated one from the Materials Project"}, "values": {"infrared_active_lines": 55, "strongest_line_cm-1": 509, "its_intensity_km_per_mol": 363, "total_intensity_km_per_mol": 2162, "highest_polar_longitudinal_frequency_cm-1": 958, "lines": [{"frequency_cm-1": 32, "symmetry": "A2", "relative_intensity": null, "raman_active": true, "kinetic_energy": "Se 74%, O 26%"}, {"frequency_cm-1": 260, "symmetry": "B1 (∥ a)", "relative_intensity": 39, "raman_active": true, "kinetic_energy": "O 91%"}, {"frequency_cm-1": 263, "symmetry": "B1 (∥ a)", "relative_intensity": 76, "raman_active": true, "kinetic_energy": "O 84%, Se 16%"}, {"frequency_cm-1": 493, "symmetry": "B1 (∥ a)", "relative_intensity": 68, "raman_active": true, "kinetic_energy": "O 95%", "motion": "stretches Se–O"}, {"frequency_cm-1": 509, "symmetry": "B1 (∥ a)", "relative_intensity": 100, "raman_active": true, "kinetic_energy": "O 96%", "motion": "stretches Se–O"}, {"frequency_cm-1": 575, "symmetry": "A1 (∥ c)", "relative_intensity": 22, "raman_active": true, "kinetic_energy": "O 75%, Se 25%"}, {"frequency_cm-1": 694, "symmetry": "A1 (∥ c)", "relative_intensity": 32, "raman_active": true, "kinetic_energy": "O 93%", "motion": "stretches Se–O"}, {"frequency_cm-1": 714, "symmetry": "B2 (∥ b)", "relative_intensity": 74, "raman_active": true, "kinetic_energy": "O 92%", "motion": "stretches Se–O"}, {"frequency_cm-1": 891, "symmetry": "A1 (∥ c)", "relative_intensity": 30, "raman_active": true, "kinetic_energy": "O 85%", "motion": "stretches Se–O"}, {"frequency_cm-1": 933, "symmetry": "B2 (∥ b)", "relative_intensity": 13, "raman_active": true, "kinetic_energy": "O 85%", "motion": "stretches Se–O"}], "all_absorbing_lines_cm-1": [33, 37, 45, 52, 68, 79, 107, 117, 122, 125, 138, 145, 150, 152, 170, 176, 176, 187, 193, 245, 260, 263, 267, 267, 270, 273, 275, 289, 302, 303, 308, 344, 345, 353, 355, 493, 509, 512, 521, 575, 591, 592, 594, 694, 706, 714, 717, 891, 913, 916, 919, 921, 932, 933, 933], "their_relative_intensities": [0, 0, 0, 0, 0, 0, 0, 1, 0, 0, 0, 0, 9, 0, 1, 0, 3, 0, 0, 10, 39, 76, 0, 3, 8, 3, 5, 1, 3, 20, 0, 0, 0, 1, 0, 68, 100, 1, 1, 22, 11, 0, 7, 32, 1, 74, 22, 30, 11, 14, 1, 3, 0, 0, 13]}, "ground_state": {"method": "r²SCAN+rVV10", "program": "dft", "energy_above_hull_meV_per_atom": 5, "magnetic_order": "none"}, "notes_on_the_results": {"notes": ["The Born charges, as means over directions and each element's atoms, are 3.51 for Se and −1.76 for O.", "The remaining notes are on the crystal's structure and ground state.", "The crystal lies 5 meV per atom above another structure of this formula, a measured one (COD 9008418) in space group P4_2/mbc."]}, "run_times": {"this_property": ["r²SCAN+rVV10 finite-difference Γ-point phonons with their ground state (24 atoms, 32 k-points): 20 min on 16 vCPUs (AMD EPYC).", "r²SCAN DFPT permittivity and Born charges with their ground state (24 atoms, 32 k-points, 128-point k-mesh for the field's response in a reduced basis): 3.1 min on 16 vCPUs (AMD EPYC).", "Together these used 6.3 vCPU-hours."]}}